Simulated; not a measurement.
{"material": "amorphous SiO₂/largely crystalline HfO₂ with an oxide layer of 75% Pb and 25% Sc", "family": "dipole layers between amorphous silica and largely crystalline hafnia", "design": {"dopant": "Sc", "codopant": "Pb", "share": 75}, "added_cations_1e14_per_cm2": {"Pb": 5.44, "Sc": 1.81}, "method": "Learned potentials made this structure. NEP89 quenched the two films, and PET-MAD relaxed them, and then, with every mass set to 25 u, melted the middle of the stack at 5000 K, held it at 3200 K for 4.5 ps, cooled it to 1400 K in 9 ps and then to 100 K, and relaxed it. r²SCAN at 500 eV (PAW, Γ point, dipole correction) then relaxed it for up to 12 steps, towards 0.12 eV/Å. Atoms tagged 0 stayed where the potentials put them, and those tagged 2 moved as one body. The undoped stacks' and crystalline oxides' values were calculated beforehand in the DFT code, with the same PAW files. A threshold shift is the vacuum step of a blank, which is the same stack with a layer of HfO₂, less this stack's.", "check_against_measurements": "This method missed its check: for six elements, differences between mean shifts were 0.32 V off, where 0.25 was allowed and predicting no change gives 0.44. That supports a large change's direction, and not its size. The other quantities are unchecked. No measured shift was compared for Pb. Measured with Sc alone, in other stacks: −0.05 V for a whole film of its oxide, with fixed charge taken out (Adachi et al., ECS Transactions 11(4), 157, 2007).", "limits": "There is no silicon channel, gate metal or fixed charge, and the layer was put at the interface by hand. The potentials have no explicit long-range electrostatics. PET-MAD's energies favour large dipoles more than r²SCAN's do, so it probably exaggerates differences between layers. The slab's free faces can set its gap. The melt's height is fixed by an assumed volume for each oxide, which the added thickness mostly repeats.", "note": "This is one small glass. Its step scatters from glass to glass by 0.6 to 1.2 V, depending on the layer, so only the mean of many is a prediction. A state's shares are as the DFT code divides it among the atoms, and another division would give other shares.", "zero_of_the_shifts": "The blank only adds HfO₂ to HfO₂, which should shift nothing, yet its vacuum step lies 0.26 ± 0.05 V from that of the stack with no layer, for an unknown cause. So the zero of these shifts is unsure by about that much, and those from the blank were mostly more negative than the measured ones.", "threshold_shift_of_all_cells_V": {"mean": -0.781, "standard_error": 0.069, "cells": 127, "mean_from_the_stack_with_no_layer": -0.507}, "r2SCAN": {"vacuum_step_hafnia_less_silica_eV": -2.001, "slab_gap_eV": 3.483, "highest_filled_state_shares": {"O": 0.74, "Si": 0.03, "Hf": 0.0, "Pb": 0.22, "Sc": 0.0}, "lowest_empty_state_shares": {"O": 0.39, "Si": 0.0, "Hf": 0.6, "Pb": 0.0, "Sc": 0.0}, "threshold_shift_V": 0.606, "largest_force_left_eV_per_angstrom": 0.773, "dopants": {"Pb": {"effective_coordination_number": 3.94, "oxygen_bond_angstrom": 2.424, "share_of_its_oxygens_on_Si": 0.8, "share_of_its_oxygens_on_Hf": 0.3}, "Sc": {"effective_coordination_number": 5.18, "oxygen_bond_angstrom": 2.071, "share_of_its_oxygens_on_Si": 0.09, "share_of_its_oxygens_on_Hf": 0.91}}, "Si_O_Si_bridges": 42, "oxygens_on_one_Si": 13, "O_O_bonds": 0}, "structure_from_the_learned_potentials": {"cell_angstrom": [10.5, 10.5, 29.0], "elements": "O O Si O Si O O O O O Si Si O O O O O O O Si O O Si O O O O O Si O O O O Si O Si O Si O O Si O O O Si O O O Si O Si Si Si Si Si O O O O O O O O O Si Si Si Si O Si O Si O O O Hf O O O O O O O Hf Hf O O O O O Hf Hf O O O O O O Hf Hf O O Hf O Hf O O Hf Hf O Hf Hf O O Hf O Hf O O Hf O O O O O O Hf O Hf O O Hf O O O Hf O Hf Hf O O Hf Hf O Pb Sc O O Pb Pb Pb O O O O O Pb Pb O Sc O", "tags": "11101100100001111100010011001010101110101001101101000000001100000111111121221212111222211121221111211111122112211222122221212222112211121122211211111111111111111", "positions_angstrom": [[2.082, 3.546, 11.793], [10.174, 4.541, 9.168], [1.322, 0.68, 9.099], [2.556, 7.418, 8.473], [2.084, 3.422, 16.668], [6.644, 0.305, 14.835], [2.048, 0.667, 7.646], [3.734, 3.728, 5.712], [1.337, 9.616, 9.593], [0.396, 8.59, 7.428], [4.088, 7.032, 8.123], [5.14, 9.681, 6.594], [4.251, 5.845, 7.035], [0.752, 2.453, 16.891], [2.028, 4.228, 15.297], [6.123, 2.843, 14.379], [0.221, 7.238, 9.585], [0.411, 5.504, 11.407], [7.866, 5.01, 7.324], [4.957, 4.532, 6.397], [5.914, 10.472, 7.795], [8.204, 0.011, 9.079], [1.022, 4.642, 8.286], [4.654, 8.32, 7.333], [8.572, 2.103, 10.708], [6.415, 8.893, 9.963], [7.579, 8.41, 7.624], [7.849, 2.363, 8.063], [7.231, 1.857, 14.958], [9.134, 9.117, 5.552], [7.713, 4.389, 12.19], [1.551, 3.405, 7.374], [6.93, 4.282, 9.723], [1.189, 8.236, 8.777], [7.147, 7.056, 11.856], [9.988, 5.903, 10.091], [4.764, 7.957, 11.738], [7.139, 3.821, 8.143], [2.989, 6.045, 11.59], [9.204, 5.132, 5.18], [1.917, 4.966, 11.056], [6.347, 9.361, 5.518], [3.873, 10.435, 5.921], [2.156, 4.879, 9.436], [6.355, 8.393, 11.5], [7.524, 7.031, 5.437], [5.492, 5.298, 11.488], [2.164, 1.442, 10.269], [2.306, 0.413, 6.062], [0.683, 1.337, 12.515], [7.704, 5.474, 5.775], [7.001, 9.549, 8.618], [0.225, 5.644, 5.568], [2.143, 3.384, 5.832], [7.676, 8.526, 5.999], [5.615, 3.677, 7.614], [6.231, 4.824, 5.368], [2.024, 1.841, 5.329], [4.752, 6.63, 9.507], [10.366, 1.373, 8.9], [0.423, 7.21, 5.112], [0.58, 5.734, 7.162], [1.295, 9.807, 5.397], [1.266, 4.502, 5.004], [0.193, 8.676, 5.837], [4.468, 6.475, 11.103], [7.183, 5.491, 11.103], [8.764, 1.524, 9.212], [8.455, 6.119, 10.221], [7.16, 9.459, 14.067], [3.327, 1.546, 12.808], [2.058, 1.872, 11.854], [9.192, 6.8, 22.162], [5.971, 10.243, 18.059], [7.442, 9.553, 23.935], [5.695, 8.264, 23.556], [3.958, 10.47, 19.929], [2.197, 4.28, 21.972], [1.885, 9.207, 14.722], [3.946, 1.87, 23.994], [0.158, 8.137, 19.689], [5.697, 5.208, 18.366], [3.806, 5.32, 20.233], [9.198, 3.022, 23.56], [0.444, 0.436, 22.461], [5.7, 4.272, 21.975], [0.448, 1.87, 23.989], [3.961, 8.007, 20.179], [7.672, 2.904, 19.571], [0.198, 2.826, 19.717], [9.193, 8.265, 23.554], [9.175, 9.461, 19.917], [3.94, 9.554, 23.93], [7.444, 7.113, 23.982], [9.146, 5.499, 18.32], [0.53, 0.093, 20.342], [2.238, 4.509, 18.002], [7.616, 7.447, 16.816], [7.444, 5.681, 22.456], [7.311, 1.314, 18.346], [7.35, 0.159, 20.314], [3.389, 2.394, 16.548], [5.677, 9.24, 19.877], [4.042, 2.894, 20.498], [2.167, 9.077, 19.877], [3.941, 7.115, 23.982], [3.944, 4.31, 23.927], [2.321, 3.69, 19.948], [0.58, 1.266, 18.496], [0.44, 9.556, 23.926], [3.942, 5.684, 22.456], [7.338, 6.516, 18.543], [7.439, 5.349, 20.363], [7.448, 1.868, 23.997], [3.945, 0.436, 22.468], [0.446, 4.311, 23.923], [4.028, 6.537, 18.634], [5.698, 9.523, 21.977], [2.195, 6.803, 22.158], [5.698, 3.019, 23.562], [2.197, 1.551, 22.173], [9.207, 0.303, 18.36], [5.694, 6.797, 22.165], [0.44, 7.523, 16.672], [2.192, 9.526, 21.972], [9.196, 4.276, 21.972], [2.197, 3.022, 23.558], [5.697, 1.547, 22.18], [3.978, 0.978, 17.921], [3.893, 7.321, 16.589], [9.195, 1.551, 22.176], [7.446, 0.434, 22.469], [0.513, 5.349, 20.285], [2.235, 7.464, 18.534], [5.625, 7.745, 18.447], [2.193, 8.267, 23.551], [2.435, 1.898, 18.924], [5.676, 3.799, 19.862], [0.443, 5.686, 22.45], [7.449, 4.309, 23.93], [9.188, 9.526, 21.975], [9.235, 4.217, 19.908], [2.25, 8.538, 16.533], [0.445, 7.115, 23.978], [10.441, 0.414, 14.549], [5.579, 8.591, 16.534], [1.863, 10.035, 18.024], [6.799, 9.621, 12.463], [3.946, 3.662, 14.111], [3.829, 9.955, 13.832], [9.163, 7.075, 15.254], [7.641, 1.983, 16.532], [3.973, 9.974, 16.44], [8.742, 9.182, 14.339], [7.675, 8.116, 19.775], [5.476, 2.243, 18.456], [9.686, 3.344, 12.698], [6.488, 2.615, 11.481], [8.582, 1.863, 14.031], [0.453, 6.528, 18.493], [6.145, 8.353, 14.658]]}, "structure_after_r2SCAN": {"cell_angstrom": [10.5, 10.5, 29.0], "elements": "O O Si O Si O O O O O Si Si O O O O O O O Si O O Si O O O O O Si O O O O Si O Si O Si O O Si O O O Si O O O Si O Si Si Si Si Si O O O O O O O O O Si Si Si Si O Si O Si O O O Hf O O O O O O O Hf Hf O O O O O Hf Hf O O O O O O Hf Hf O O Hf O Hf O O Hf Hf O Hf Hf O O Hf O Hf O O Hf O O O O O O Hf O Hf O O Hf O O O Hf O Hf Hf O O Hf Hf O Pb Sc O O Pb Pb Pb O O O O O Pb Pb O Sc O", "tags": "11101100100001111100010011001010101110101001101101000000001100000111111121221212111222211121221111211111122112211222122221212222112211121122211211111111111111111", "positions_angstrom": [[2.017, 3.494, 11.761], [10.166, 4.537, 9.161], [1.306, 0.679, 9.074], [2.556, 7.418, 8.473], [1.493, 2.194, 15.929], [6.529, -0.052, 14.945], [2.048, 0.667, 7.646], [3.734, 3.728, 5.712], [1.32, 9.62, 9.598], [0.396, 8.59, 7.428], [4.088, 7.032, 8.123], [5.14, 9.681, 6.594], [4.251, 5.845, 7.035], [0.262, 1.07, 16.015], [1.411, 3.056, 14.599], [6.16, 2.473, 14.24], [0.238, 7.223, 9.604], [0.368, 5.452, 11.422], [7.866, 5.01, 7.324], [4.957, 4.532, 6.397], [5.914, 10.472, 7.795], [8.184, 0.009, 9.114], [1.022, 4.642, 8.286], [4.654, 8.32, 7.333], [8.561, 2.088, 10.724], [6.375, 8.854, 9.922], [7.579, 8.41, 7.624], [7.849, 2.363, 8.063], [7.232, 1.472, 14.852], [9.134, 9.117, 5.552], [7.689, 4.368, 12.202], [1.551, 3.405, 7.374], [6.945, 4.286, 9.708], [1.189, 8.236, 8.777], [7.029, 6.994, 11.809], [9.979, 5.891, 10.097], [4.666, 7.896, 11.652], [7.139, 3.821, 8.143], [2.962, 5.981, 11.602], [9.204, 5.132, 5.18], [1.874, 4.927, 11.058], [6.347, 9.361, 5.518], [3.873, 10.435, 5.921], [2.14, 4.881, 9.444], [6.256, 8.343, 11.436], [7.524, 7.031, 5.437], [5.446, 5.194, 11.47], [2.22, 1.48, 10.142], [2.306, 0.413, 6.062], [0.683, 1.196, 12.251], [7.704, 5.474, 5.775], [7.001, 9.549, 8.618], [0.225, 5.644, 5.568], [2.143, 3.384, 5.832], [7.676, 8.526, 5.999], [5.615, 3.677, 7.614], [6.231, 4.824, 5.368], [2.024, 1.841, 5.329], [4.745, 6.566, 9.491], [10.346, 1.36, 8.896], [0.423, 7.21, 5.112], [0.58, 5.734, 7.162], [1.295, 9.807, 5.397], [1.266, 4.502, 5.004], [0.193, 8.676, 5.837], [4.434, 6.373, 11.073], [7.152, 5.394, 11.043], [8.748, 1.528, 9.225], [8.454, 6.121, 10.268], [6.855, 9.158, 14.009], [3.335, 1.518, 12.666], [2.074, 1.83, 11.725], [8.578, 5.516, 21.398], [5.439, 9.056, 17.386], [6.829, 8.269, 23.171], [5.081, 6.98, 22.792], [3.405, 9.291, 19.242], [1.583, 2.996, 21.208], [1.505, 8.218, 14.066], [3.332, 0.586, 23.23], [-0.432, 6.857, 18.988], [5.073, 3.993, 17.58], [3.178, 4.076, 19.494], [8.585, 1.737, 22.796], [-0.17, -0.848, 21.697], [5.086, 2.988, 21.211], [-0.166, 0.586, 23.225], [3.319, 6.814, 19.439], [7.027, 1.585, 19.073], [-0.457, 1.565, 18.88], [8.579, 6.981, 22.79], [8.573, 8.187, 19.158], [3.326, 8.27, 23.166], [6.83, 5.828, 23.218], [8.538, 4.296, 17.559], [-0.098, -1.151, 19.586], [1.518, 3.251, 17.261], [6.848, 6.238, 15.98], [6.83, 4.397, 21.692], [6.82, 0.159, 17.63], [6.777, -1.105, 19.578], [2.899, 1.322, 15.9], [5.087, 8.04, 19.146], [3.463, 1.634, 19.548], [1.49, 7.807, 19.121], [3.328, 5.83, 23.218], [3.33, 3.025, 23.164], [1.664, 2.435, 19.176], [-0.062, -0.026, 17.704], [-0.174, 8.271, 23.162], [3.329, 4.399, 21.692], [6.73, 5.271, 17.705], [6.804, 4.104, 19.576], [6.834, 0.584, 23.233], [3.331, -0.848, 21.704], [-0.168, 3.027, 23.159], [3.422, 5.347, 17.949], [5.084, 8.239, 21.213], [1.581, 5.518, 21.394], [5.085, 1.734, 22.798], [1.583, 0.266, 21.41], [8.59, -0.994, 17.579], [5.08, 5.512, 21.401], [-0.1, 6.266, 15.9], [1.578, 8.242, 21.208], [8.583, 2.991, 21.208], [1.583, 1.738, 22.794], [5.084, 0.263, 21.416], [3.469, -0.113, 17.345], [3.336, 6.142, 15.878], [8.581, 0.267, 21.412], [6.832, -0.851, 21.705], [-0.108, 4.054, 19.526], [1.621, 6.195, 17.8], [5.037, 6.519, 17.795], [1.579, 6.982, 22.787], [1.766, 0.624, 18.184], [5.115, 2.593, 19.085], [-0.17, 4.401, 21.686], [6.835, 3.025, 23.166], [8.574, 8.242, 21.211], [8.605, 2.955, 19.113], [1.656, 7.332, 15.794], [-0.169, 5.831, 23.214], [10.188, -0.14, 13.88], [5.006, 7.426, 15.942], [1.1, 8.734, 17.301], [6.66, 9.555, 12.434], [3.744, 3.137, 14.134], [3.346, 9.377, 13.564], [8.508, 6.323, 14.401], [7.664, 1.521, 16.424], [3.344, 8.854, 15.963], [8.312, 8.616, 14.323], [7.138, 6.84, 18.949], [5.036, 1.117, 17.576], [9.728, 3.128, 12.633], [6.428, 2.53, 11.673], [8.5, 1.396, 13.828], [-0.162, 5.296, 17.7], [5.65, 8.145, 14.284]]}, "run_times": ["melt and quench of 2 cells with the learned potential PET-MAD, 64 runs (161 atoms): 2,574 to 8,389 s each on 4 vCPUs (AMD EPYC, Intel Xeon).", "r²SCAN relaxation, 128 runs (161 atoms): 114 to 1,259 s each on 16 vCPUs (AMD EPYC, Intel Xeon).", "HSE06 single point, 4 runs (161 atoms): 429 to 962 s each on 16 vCPUs (AMD EPYC, Intel Xeon)."]}